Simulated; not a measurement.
{"formula": "Co4Ni8Cu", "space_group": "C2/m", "property": "magnetic ground state among collinear orders", "method": {"name": "r²SCAN", "program": "dft", "known_error": "On metals of V to Ni other than oxides and halides in our tests, it told rightly whether a magnet has a net moment or is an antiferromagnet in 82 of 96, made strong magnets' net moments 14% too large on average, and gave moments to 13 of 22 that have no magnetic order. Its competing phases and elements may have used any of our builds. Put on one zero, their energies agreed within 0.13 meV per atom in nine of ten, but about one magnetic run in fifty ended in another state."}, "notes": ["The moments are spins alone, and a site's is that within a sphere whose radius is about 0.4 of its atom's shortest bond.", "A label such as Co1 counts that element's sites, in the structure's order.", "Moments that are too large can reverse the polarisation's sign, as they do in iron.", "r²SCAN puts the magnetic metals Cr, Fe and Co too low in energy beside many of their compounds, so one that has been made can seem unstable, most of all where that element is among its competing phases.", "In our tests r²SCAN made most magnetic metals' net moments too large, a few by over half. A weak moment can be several times too large, and even a large one may not be real."], "caution": "Some of these results are doubtful; see the notes after them.", "structure": {"cell": {"a": 7.664, "b": 3.544, "c": 10.244, "beta": 92.27}, "sites": [["Co", "4i", 0.1549, 0, 0.5367], ["Co", "4i", 0.3825, 0, 0.8434], ["Ni", "4i", 0.0768, 0, 0.7677], ["Ni", "4i", 0.2316, 0, 0.3089], ["Ni", "4i", 0.3079, 0, 0.0785], ["Ni", "4i", 0.4612, 0, 0.6156], ["Cu", "2a", 0, 0, 0]], "relaxed_in": "r²SCAN", "starting_structure": "a calculated one from the Alexandria database"}, "values": {"magnetic_order": "ferromagnetic", "kind_of_order_is_decided_in_this_method": true, "net_moment_μB_per_formula_unit": 13.43, "magnetisation_T": 1.13, "site_moments_μB": {"Co1": 2.03, "Co2": 2.09, "Ni1": 0.81, "Ni2": 0.72, "Ni3": 0.76, "Ni4": 0.79, "Cu": 0.04}, "spin_polarisation_at_fermi_level_percent": -69, "list_of_orders": [{"order": "parallel spins", "energy_meV_per_magnetic_atom": 0}, {"order": "spins opposed in none of the Co1–Ni2 pairs at 2.43 Å, none of the Co1–Co1 pairs at 2.43 Å, none of the Co2–Ni4 pairs at 2.43 Å, none of the Ni2–Ni4 pairs at 2.45 Å and all of the Co2–Ni3 pairs at 2.50 Å", "energy_meV_per_magnetic_atom": 15.5}, {"order": "spins opposed in none of the Co1–Ni2 pairs at 2.43 Å, none of the Co1–Co1 pairs at 2.43 Å, all of the Co2–Ni4 pairs at 2.43 Å, none of the Ni2–Ni4 pairs at 2.45 Å and none of the Co2–Ni3 pairs at 2.50 Å (0.3 to 0.7 μB on Ni)", "energy_meV_per_magnetic_atom": 65}, {"order": "spins opposed in all of the Co1–Ni2 pairs at 2.43 Å, all of the Co1–Co1 pairs at 2.43 Å, none of the Co2–Ni4 pairs at 2.43 Å, none of the Ni2–Ni4 pairs at 2.45 Å and none of the Co2–Ni3 pairs at 2.50 Å", "energy_meV_per_magnetic_atom": 75}]}, "ground_state": {"method": "r²SCAN", "program": "dft", "energy_above_hull_meV_per_atom": 39}, "notes_on_the_results": {"notes": ["By their coarse meshes of k-points, the list's energies can be several meV off.", "The polarisation is averaged over about 0.1 eV, and is negative since it favours the minority spin.", "This is the lowest state found from 47 collinear starts. The list's distances and energies, per Co or Ni atom, are from rougher runs with fewer k-points, on the structure relaxed from parallel spins. With the two compared states relaxed and with the full k-points, the best other state lies 15.0 meV per Co or Ni atom higher. The list leaves out further states, from +71 up."]}}